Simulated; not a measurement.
{"formula": "NaCaBeF5", "space_group": "C2/c", "property": "spin–orbit splittings at the band edges", "method": {"name": "r²SCAN with spin–orbit coupling", "program": "dft", "known_error": "In our tests on 11 semiconductors with no atom heavier than tellurium, r²SCAN's split-off energies were typically 5% under the measured ones (in Carrier and Wei, arXiv:cond-mat/0403409), while its gaps are usually too narrow, and its spin splittings have had only one test against measurement (Sakano et al., arXiv:1205.3005)."}, "notes": ["The bands, and so the gap, were made self-consistent with spin–orbit coupling, with no atom moved.", "The crystal has an inversion, which with time reversal keeps every level twofold, so no band's spins are split.", "The remaining notes are on the crystal's structure and ground state.", "The gap of a halide in r²SCAN is typically 25 to 35% too narrow, by our tests."], "structure": {"cell": {"a": 6.689, "b": 8.897, "c": 7.789, "beta": 110.99}, "sites": [["Na", "4e", 0, 0.3508, 0.25], ["Ca", "4a", 0, 0, 0], ["Be", "4e", 0, 0.6827, 0.25], ["F", "4e", 0, 0.1074, 0.25], ["F", "8f", 0.1266, 0.2127, 0.6641], ["F", "8f", 0.1502, 0.4241, 0.9001]], "relaxed_in": "r²SCAN", "starting_structure": "a calculated one from the Alexandria database"}, "values": {"r²SCAN_gap_without_the_coupling_eV": 7.5, "r²SCAN_gap_with_the_coupling_eV": 7.5, "valence_top_at": "Γ", "conduction_bottom_at": "Γ", "valence_spin_splitting_meV": 0, "valence_spin_splitting_coefficient_α_eV_Å": 0, "conduction_spin_splitting_meV": 0, "conduction_spin_splitting_coefficient_α_eV_Å": 0}, "ground_state": {"method": "r²SCAN", "program": "dft", "energy_above_hull_meV_per_atom": 63, "magnetic_order": "none"}, "notes_on_the_results": {"notes": ["Without the coupling, neither edge is a threefold level that lies clear of the other bands, so no split-off energy is given."]}, "run_times": {"this_property": ["r²SCAN+SOC single point with band energies (16 atoms, 45 k-points, with a search for the band edges over many further k-points): 27 s on 16 vCPUs (Intel Xeon)."]}}